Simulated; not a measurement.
{"material": "amorphous SiO₂/largely crystalline HfO₂ with an oxide layer of Sn, at 3.6×10¹⁴ cations/cm²", "family": "thinner and thicker dipole layers between amorphous silica and largely crystalline hafnia", "design": {"dopant": "Sn", "codopant": null, "share": 50, "cations": 4}, "added_cations_1e14_per_cm2": {"Sn": 3.63}, "method": "Learned potentials made this structure. NEP89 quenched the two films, and PET-MAD relaxed them, and then, with every mass set to 25 u, melted the middle of the stack at 5000 K, held it at 3200 K for 4.5 ps, cooled it to 1400 K in 9 ps and then to 100 K, and relaxed it. r²SCAN at 500 eV (PAW, Γ point, dipole correction) then relaxed it for up to 12 steps, towards 0.12 eV/Å. Atoms tagged 0 stayed where the potentials put them, and those tagged 2 moved as one body. The undoped stacks' and crystalline oxides' values were calculated beforehand in the DFT code, with the same PAW files. A threshold shift is the vacuum step of a blank, which is the same stack with a layer of HfO₂, less this stack's. The blank's layer has as many cations as this one. What HSE06 adds to the blank is taken from a blank with eight. No cell was tested for whether bonds still join the silica to the hafnia.", "check_against_measurements": "At this dose the method failed its check. With La, Al and Y, mean shifts from the blank were 0.165 V off, where predicting no shift gives 0.166, though the three came out in the measured order. From the stack with no layer, which wasn't the check's zero, they were 0.05 V off. The measured values were interpolated or scaled from other doses, and the other elements and quantities are unchecked at this one. No measured shift was compared for Sn.", "limits": "There is no silicon channel, gate metal or fixed charge, and the layer was put at the interface by hand. The potentials have no explicit long-range electrostatics. PET-MAD's energies favour large dipoles more than r²SCAN's do, so it probably exaggerates differences between layers. The slab's free faces can set its gap. The melt's height is fixed by an assumed volume for each oxide, which the added thickness mostly repeats.", "note": "This is one small glass. Its step scatters from glass to glass by 0.6 to 1.2 V, depending on the layer, so only the mean of many is a prediction. A state's shares are as the DFT code divides it among the atoms, and another division would give other shares.", "zero_of_the_shifts": "The blank only adds HfO₂ to HfO₂, which should shift nothing, yet its vacuum step lies 0.21 ± 0.05 V from that of the stack with no layer, for an unknown cause. So the zero of these shifts is unsure by about that much, and those from the blank were mostly more negative than the measured ones. This layer's mean shift is negative from the blank and positive from the stack with no layer, so the calculation doesn't show which way it moves a threshold.", "threshold_shift_of_all_cells_V": {"mean": -0.082, "standard_error": 0.066, "cells": 118, "mean_from_the_stack_with_no_layer": 0.111}, "r2SCAN": {"vacuum_step_hafnia_less_silica_eV": -1.489, "slab_gap_eV": 1.058, "highest_filled_state_shares": {"O": 0.95, "Si": 0.0, "Hf": 0.05, "Sn": 0.0}, "lowest_empty_state_shares": {"O": 0.53, "Si": 0.0, "Hf": 0.04, "Sn": 0.43}, "threshold_shift_V": -0.502, "largest_force_left_eV_per_angstrom": 0.571, "dopants": {"Sn": {"effective_coordination_number": 4.66, "oxygen_bond_angstrom": 2.01, "share_of_its_oxygens_on_Si": 0.16, "share_of_its_oxygens_on_Hf": 0.84}}, "Si_O_Si_bridges": 44, "oxygens_on_one_Si": 8, "O_O_bonds": 0}, "structure_from_the_learned_potentials": {"cell_angstrom": [10.5, 10.5, 28.0], "elements": "O O O Si O O O Si Si Si O O O O Si O O O O O O O O O O Si Si O O O Si Si O Si O O Si O O O Si Si Si O Si O O Si O O O O O O O O Si O Si O O Si Si O Si O Si Si O Si O O O Hf O O Hf O O Hf O O O Hf O O Hf Hf Hf O O Hf Hf O O O Hf Hf O O O O O O O Hf O Hf Hf Hf O O O O O O O Hf O O Hf O O Hf O Hf O O O Hf Hf O Hf O O O O O O O O Hf Hf O O O O Sn O Sn O Sn O O O Sn", "tags": "100111011010110110000010100110101110001000001010011100100010110000110111221221111112122221112211212222122111121212221111221121111111212112222121111111111111", "positions_angstrom": [[8.191, 10.155, 11.856], [8.244, 7.063, 5.14], [1.873, 1.411, 6.959], [3.534, 5.604, 10.899], [2.353, 6.404, 10.153], [1.376, 8.452, 12.008], [1.326, 9.439, 7.228], [6.586, 6.17, 10.705], [9.81, 2.677, 9.564], [7.905, 9.722, 8.435], [7.189, 2.214, 12.115], [9.821, 8.393, 6.418], [7.011, 7.637, 11.33], [2.001, 0.797, 16.745], [4.308, 3.884, 6.348], [0.786, 0.335, 11.173], [5.595, 3.164, 10.34], [9.495, 9.501, 8.765], [7.973, 9.884, 5.224], [5.726, 4.216, 5.625], [7.394, 2.097, 5.492], [3.8, 10.243, 7.453], [9.676, 1.716, 12.606], [7.485, 3.846, 7.541], [7.389, 5.913, 9.302], [7.238, 3.66, 5.928], [0.405, 1.994, 6.708], [0.545, 2.814, 10.589], [6.869, 4.935, 11.735], [1.698, 5.361, 7.695], [4.386, 10.036, 12.985], [2.68, 9.256, 8.076], [3.286, 4.093, 10.343], [1.936, 9.72, 11.168], [8.733, 1.625, 10.153], [7.784, 0.582, 7.554], [1.443, 4.853, 6.164], [3.001, 4.612, 5.654], [9.91, 7.362, 16.806], [8.394, 4.509, 5.15], [8.338, 4.94, 8.399], [3.43, 1.327, 7.349], [1.965, 6.646, 8.634], [0.536, 7.417, 8.691], [6.946, 9.272, 11.271], [4.382, 4.26, 7.952], [9.28, 4.19, 9.442], [0.031, 8.687, 7.821], [7.431, 8.528, 7.397], [2.347, 9.501, 9.629], [3.236, 10.306, 11.882], [5.717, 9.906, 12.073], [0.649, 3.451, 6.072], [0.347, 5.81, 5.361], [6.912, 9.677, 9.687], [4.195, 2.248, 6.261], [9.213, 5.822, 5.676], [9.158, 5.789, 7.303], [6.165, 3.442, 11.891], [9.852, 1.128, 5.828], [1.54, 7.11, 14.278], [0.64, 1.796, 11.85], [8.248, 0.815, 6.0], [3.086, 7.684, 8.015], [8.273, 8.459, 5.981], [10.147, 2.132, 8.104], [0.86, 8.436, 13.585], [4.313, 3.346, 9.354], [3.798, 1.894, 8.821], [8.396, 1.259, 11.708], [9.778, 8.204, 13.735], [4.986, 6.181, 10.394], [9.275, 1.056, 20.584], [5.352, 9.893, 21.285], [4.499, 5.934, 15.276], [4.078, 2.75, 22.483], [5.551, 6.213, 20.972], [6.948, 1.83, 14.949], [9.564, 7.891, 20.161], [4.237, 4.15, 18.303], [7.373, 6.601, 15.142], [10.16, 5.724, 18.903], [0.386, 2.213, 15.331], [2.971, 7.776, 22.229], [2.812, 2.602, 18.488], [1.183, 4.426, 20.79], [5.445, 2.68, 20.942], [7.905, 1.013, 22.121], [0.514, 6.422, 20.772], [5.136, 9.604, 18.988], [7.748, 5.414, 17.746], [9.14, 3.933, 18.243], [2.731, 4.429, 22.092], [3.532, 9.73, 22.678], [8.976, 3.785, 20.291], [7.26, 9.677, 15.294], [0.113, 2.624, 21.049], [1.458, 2.952, 17.022], [6.15, 8.161, 21.774], [7.0, 6.001, 22.47], [3.937, 4.333, 20.447], [6.466, 4.399, 20.566], [4.845, 0.75, 16.703], [8.865, 9.534, 22.083], [1.277, 8.371, 21.32], [8.597, 7.097, 18.447], [5.432, 4.066, 16.605], [2.128, 1.23, 14.581], [6.015, 6.228, 16.53], [8.126, 7.635, 21.644], [4.234, 8.634, 13.739], [9.274, 2.683, 22.602], [5.23, 2.493, 18.9], [1.6, 2.759, 22.655], [1.702, 6.184, 22.534], [1.255, 0.767, 21.114], [7.248, 6.99, 19.96], [3.797, 0.871, 18.396], [0.216, 2.705, 18.682], [9.813, 9.924, 15.961], [10.362, 9.863, 20.521], [4.005, 7.803, 20.571], [2.572, 9.728, 18.662], [5.156, 2.564, 15.065], [6.289, 0.07, 22.86], [8.596, 8.166, 15.34], [10.276, 9.771, 18.614], [2.09, 7.944, 16.88], [1.956, 6.79, 19.181], [3.636, 8.005, 18.489], [1.092, 6.236, 17.426], [7.344, 8.052, 17.298], [8.037, 4.327, 21.968], [4.899, 6.118, 18.593], [6.568, 0.952, 20.556], [2.502, 4.79, 17.29], [0.048, 4.54, 16.666], [6.799, 2.766, 22.451], [9.43, 6.059, 21.98], [3.955, 0.954, 20.607], [4.156, 6.041, 22.492], [8.366, 0.908, 16.032], [2.83, 1.149, 22.253], [7.537, 0.437, 17.676], [3.421, 5.713, 12.468], [1.755, 2.186, 12.888], [1.459, 9.8, 14.29], [6.108, 9.687, 17.083], [8.622, 2.846, 16.664], [9.471, 3.807, 14.9], [3.086, 2.739, 15.529], [3.463, 6.881, 14.022], [5.249, 3.412, 13.218], [4.197, 0.792, 14.017], [4.86, 8.088, 16.814], [0.974, 9.623, 17.089]]}, "structure_after_r2SCAN": {"cell_angstrom": [10.5, 10.5, 28.0], "elements": "O O O Si O O O Si Si Si O O O O Si O O O O O O O O O O Si Si O O O Si Si O Si O O Si O O O Si Si Si O Si O O Si O O O O O O O O Si O Si O O Si Si O Si O Si Si O Si O O O Hf O O Hf O O Hf O O O Hf O O Hf Hf Hf O O Hf Hf O O O Hf Hf O O O O O O O Hf O Hf Hf Hf O O O O O O O Hf O O Hf O O Hf O Hf O O O Hf Hf O Hf O O O O O O O O Hf Hf O O O O Sn O Sn O Sn O O O Sn", "tags": "100111011010110110000010100110101110001000001010011100100010110000110111221221111112122221112211212222122111121212221111221121111111212112222121111111111111", "positions_angstrom": [[8.2, 10.131, 11.9], [8.244, 7.063, 5.14], [1.873, 1.411, 6.959], [3.575, 5.601, 10.853], [2.373, 6.405, 10.154], [1.4, 8.347, 11.949], [1.326, 9.439, 7.228], [6.6, 6.152, 10.699], [9.829, 2.67, 9.56], [7.905, 9.722, 8.435], [7.182, 2.162, 12.063], [9.821, 8.393, 6.418], [7.066, 7.597, 11.36], [2.015, 0.61, 16.425], [4.308, 3.884, 6.348], [0.795, 0.286, 11.238], [5.586, 3.145, 10.332], [9.495, 9.501, 8.765], [7.973, 9.884, 5.224], [5.726, 4.216, 5.625], [7.394, 2.097, 5.492], [3.8, 10.243, 7.453], [9.678, 1.763, 12.594], [7.485, 3.846, 7.541], [7.413, 5.913, 9.315], [7.238, 3.66, 5.928], [0.405, 1.994, 6.708], [0.582, 2.782, 10.58], [6.829, 4.906, 11.745], [1.698, 5.361, 7.695], [4.494, 9.85, 12.958], [2.68, 9.256, 8.076], [3.29, 4.094, 10.318], [1.941, 9.667, 11.189], [8.785, 1.577, 10.152], [7.784, 0.582, 7.554], [1.443, 4.853, 6.164], [3.001, 4.612, 5.654], [10.071, 7.005, 16.744], [8.394, 4.509, 5.15], [8.338, 4.94, 8.399], [3.43, 1.327, 7.349], [1.965, 6.646, 8.634], [0.536, 7.417, 8.691], [7.002, 9.224, 11.248], [4.382, 4.26, 7.952], [9.266, 4.17, 9.456], [0.031, 8.687, 7.821], [7.431, 8.528, 7.397], [2.436, 9.534, 9.67], [3.141, 10.236, 12.133], [5.68, 9.855, 11.896], [0.649, 3.451, 6.072], [0.347, 5.81, 5.361], [6.945, 9.659, 9.695], [4.195, 2.248, 6.261], [9.213, 5.822, 5.676], [9.158, 5.789, 7.303], [6.162, 3.398, 11.866], [9.852, 1.128, 5.828], [1.743, 6.886, 14.192], [0.652, 1.782, 11.846], [8.248, 0.815, 6.0], [3.086, 7.684, 8.015], [8.273, 8.459, 5.981], [10.147, 2.132, 8.104], [1.015, 8.196, 13.538], [4.31, 3.342, 9.333], [3.798, 1.894, 8.821], [8.416, 1.236, 11.694], [9.941, 7.904, 13.71], [5.014, 6.202, 10.34], [9.536, 0.772, 20.575], [5.613, 9.608, 21.276], [4.82, 5.685, 15.124], [4.339, 2.466, 22.473], [5.812, 5.929, 20.963], [7.566, 2.137, 14.852], [9.801, 7.611, 20.112], [4.359, 3.865, 18.308], [7.788, 5.978, 15.148], [10.369, 5.438, 18.866], [0.231, 1.892, 15.27], [3.232, 7.491, 22.219], [3.076, 2.202, 18.271], [1.444, 4.142, 20.78], [5.706, 2.395, 20.933], [8.166, 0.729, 22.111], [0.774, 6.138, 20.763], [5.402, 9.275, 18.949], [7.947, 5.06, 17.78], [9.321, 3.647, 18.368], [2.992, 4.144, 22.082], [3.793, 9.446, 22.668], [9.25, 3.49, 20.32], [7.486, 9.411, 15.227], [0.374, 2.34, 21.04], [1.587, 2.613, 16.937], [6.411, 7.877, 21.764], [7.261, 5.716, 22.46], [4.198, 4.049, 20.437], [6.726, 4.114, 20.556], [5.262, 0.558, 16.638], [9.126, 9.25, 22.073], [1.538, 8.086, 21.31], [8.795, 6.79, 18.428], [5.568, 3.77, 16.58], [2.357, 0.947, 14.375], [6.222, 5.868, 16.506], [8.387, 7.35, 21.634], [4.474, 8.438, 13.697], [9.535, 2.398, 22.592], [5.489, 2.282, 18.873], [1.861, 2.474, 22.645], [1.962, 5.9, 22.524], [1.516, 0.483, 21.104], [7.472, 6.699, 19.928], [4.277, 0.625, 18.423], [0.518, 2.521, 18.645], [10.018, 9.51, 15.992], [10.623, 9.579, 20.511], [4.266, 7.519, 20.561], [2.948, 9.531, 18.318], [5.282, 2.402, 15.058], [6.55, -0.214, 22.85], [8.792, 7.739, 15.293], [10.723, 9.514, 18.596], [2.289, 7.586, 16.796], [2.175, 6.515, 19.102], [3.85, 7.696, 18.456], [1.255, 5.938, 17.363], [7.497, 7.604, 17.146], [8.298, 4.042, 21.958], [5.076, 5.821, 18.457], [6.829, 0.667, 20.546], [2.59, 4.44, 17.221], [0.041, 4.217, 16.491], [7.06, 2.481, 22.441], [9.691, 5.775, 21.97], [4.216, 0.669, 20.597], [4.417, 5.757, 22.482], [8.637, 0.409, 16.125], [3.091, 0.865, 22.244], [7.849, -0.177, 17.74], [3.574, 5.635, 12.428], [1.764, 2.129, 12.916], [1.595, 9.518, 14.329], [6.302, 9.298, 17.019], [8.74, 2.287, 17.064], [9.19, 3.199, 15.264], [3.274, 2.49, 15.373], [3.67, 6.699, 14.034], [5.316, 3.266, 13.25], [4.446, 0.585, 14.034], [5.029, 7.77, 16.726], [1.293, 9.344, 16.973]]}, "run_times": ["melt and quench of 2 cells with the learned potential PET-MAD, 64 runs (156 atoms): 2,024 to 5,084 s each on 4 vCPUs (AMD EPYC, Intel Xeon).", "r²SCAN relaxation, 128 runs (156 atoms): 91 to 918 s each on 16 vCPUs (AMD EPYC, Intel Xeon).", "HSE06 single point, 4 runs (156 atoms): 401 to 711 s each on 16 vCPUs (AMD EPYC, Intel Xeon)."]}